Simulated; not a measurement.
{"formula": "Rb3NbSe4", "space_group": "I-43m", "property": "spin–orbit splittings at the band edges", "method": {"name": "r²SCAN with spin–orbit coupling", "program": "dft", "known_error": "In our tests on 11 semiconductors with no atom heavier than tellurium, r²SCAN's split-off energies were typically 5% under the measured ones (in Carrier and Wei, arXiv:cond-mat/0403409), while its gaps are usually too narrow, and its spin splittings have had only one test against measurement (Sakano et al., arXiv:1205.3005)."}, "notes": ["The bands, and so the gap, were made self-consistent with spin–orbit coupling, with no atom moved.", "The remaining notes are on the crystal's structure and ground state.", "The gap in r²SCAN+rVV10 is typically 20 to 30% too narrow, by our tests."], "caution": "The crystal's structure or ground state is in some doubt; see the notes after the results.", "values": {"r²SCAN_gap_without_the_coupling_eV": 2.11, "r²SCAN_gap_with_the_coupling_eV": 2.04, "valence_top_at": "H", "conduction_bottom_at": "H", "valence_split_off_energy_eV": 0.18, "valence_spin_splitting_meV": 0, "conduction_spin_splitting_meV": 0}, "structure": {"cell": {"a": 8.234}, "sites": [["Rb", "6b", 0, 0.5, 0.5], ["Nb", "2a", 0, 0, 0], ["Se", "8c", 0.1694, 0.1694, 0.1694]], "relaxed_in": "r²SCAN+rVV10", "starting_structure": "a calculated one, made by putting other elements into a structure from the Materials Project or the Crystallography Open Database and relaxing it with the learned potential PET-OMat"}, "ground_state": {"method": "r²SCAN+rVV10", "program": "dft", "energy_above_hull_meV_per_atom": 50, "magnetic_order": "none"}, "notes_on_the_results": {"notes": ["Without the coupling, the valence edge at H is a threefold level. With it, the edge there is fourfold, counting spins, and a twofold level lies 185 meV lower, which is the split-off energy.", "Without the coupling, the conduction edge isn't a threefold level that lies clear of the other bands, so it gets no split-off energy.", "Spins at the valence edge: the band's two branches lie within 1 meV of each other. At H the level is fourfold, or nearly, so no one linear coefficient describes it.", "Spins at the conduction edge: the band's two branches lie within 1 meV of each other. At H the level is fourfold, or nearly, so no one linear coefficient describes it.", "The remaining notes are on the crystal's structure and ground state.", "The crystal lies 50 meV per atom above another structure of this formula, one built by analogy with a form of Rb₃NbO₄, in space group Pnma."]}, "run_times": {"this_property": ["r²SCAN single point, 2 runs (8 atoms): 10 s (32 k-points) and 17 s (6×6×6 k-mesh) on 4 vCPUs (Intel Xeon).", "r²SCAN single point with band energies, 2 runs (8 atoms, 32 k-points): 9 s (bands at 2 k-points) and 17 s (bands at 19 k-points) on 4 vCPUs (Intel Xeon).", "r²SCAN+SOC single point with band energies (8 atoms, 32 k-points, with a search for the band edges over many further k-points): 15 s on 16 vCPUs (AMD EPYC).", "Together these used 7.5 vCPU-minutes."]}}